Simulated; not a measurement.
{"material": "amorphous Ge₁₈Se₇₀Te₁₂", "nominal_atomic_percent": {"Ge": 18.0, "Se": 70.0, "Te": 12.0}, "how_its_cells_were_made": "A learned potential (a NEP) cooled 6 melts of about 100 atoms (starting temperature 1200 K) at 0.7 K/ps, under 0.3 GPa, and another, PET-MAD, annealed them. VASP, in r²SCAN+rVV10 without spin, then relaxed each glass's atoms and volume at 0 K. The melts were cooled under a load, which was chosen to bring six trial glasses near their measured densities. So fast a quench leaves more disorder than a real glass has, and the composition may really crystallise or unmix.", "cell": "Number 1 of 6. One cell's values scatter about the glass's.", "atoms_in_the_cell": {"Ge": 18, "Se": 70, "Te": 12}, "structure": {"method": "A learned potential's quench, last relaxed in r²SCAN+rVV10 by our DFT code.", "cubic_cell_side_angstrom": 14.71, "positions_angstrom": {"Ge": [[9.51, 10.47, 1.58], [10.04, 1.82, 12.04], [9.73, 5.15, 4.2], [14.25, 10.61, 13.31], [7.28, 10.2, 10.34], [12.25, 4.21, 12.77], [5.28, 4.4, 0.14], [5.01, 8.63, 8.25], [6.17, 10.27, 1.1], [13.88, 7.27, 12.89], [7.26, 4.64, 2.47], [4.33, 1.0, 3.41], [1.34, 13.46, 12.46], [3.17, 8.52, 1.73], [2.52, 5.74, 7.79], [2.81, 1.63, 11.0], [8.4, 8.51, 7.2], [8.2, 13.76, 11.0]], "Se": [[8.19, 14.34, 5.16], [13.54, 12.49, 14.58], [8.16, 6.3, 8.18], [0.63, 7.8, 11.09], [0.45, 10.83, 5.19], [12.61, 2.35, 2.22], [1.66, 7.64, 3.36], [4.45, 3.25, 11.62], [10.29, 4.96, 6.56], [4.76, 4.44, 5.39], [6.65, 12.22, 2.32], [10.9, 1.1, 9.93], [14.4, 14.63, 11.22], [5.06, 10.57, 9.58], [11.65, 9.45, 1.59], [4.69, 4.73, 7.72], [1.2, 5.29, 5.85], [1.39, 4.66, 9.55], [9.42, 0.83, 6.77], [6.45, 14.53, 9.55], [12.23, 13.84, 5.87], [3.0, 1.48, 8.65], [7.05, 12.54, 6.11], [0.88, 13.65, 0.07], [6.29, 6.86, 9.65], [8.66, 3.1, 3.65], [7.7, 11.7, 12.1], [12.03, 7.45, 8.9], [7.15, 8.1, 11.49], [11.67, 8.05, 12.33], [8.08, 9.31, 0.02], [6.38, 0.94, 2.25], [2.83, 7.01, 14.57], [8.38, 10.6, 3.6], [10.97, 5.52, 9.69], [1.37, 11.17, 11.89], [12.72, 4.08, 10.42], [8.34, 0.44, 12.92], [0.7, 14.03, 6.79], [4.88, 4.62, 2.46], [4.89, 13.36, 6.53], [9.96, 12.56, 0.48], [10.04, 8.53, 5.56], [14.06, 5.14, 13.95], [13.25, 14.29, 7.91], [13.53, 10.31, 6.83], [11.77, 2.05, 13.65], [8.99, 3.96, 11.6], [2.75, 1.33, 1.59], [1.66, 3.41, 1.98], [11.81, 5.62, 3.07], [2.32, 13.91, 8.39], [12.56, 10.16, 11.68], [3.71, 2.28, 5.32], [2.73, 8.15, 7.93], [3.99, 2.63, 13.95], [5.02, 6.53, 13.86], [10.39, 13.52, 10.13], [8.03, 6.63, 3.52], [6.22, 8.81, 6.25], [7.89, 2.59, 7.14], [5.37, 8.54, 2.55], [3.52, 14.25, 11.94], [12.88, 14.68, 2.25], [0.09, 9.39, 3.37], [2.55, 10.75, 1.16], [14.6, 8.68, 14.65], [9.01, 10.24, 8.74], [7.64, 4.16, 0.17], [10.21, 5.37, 13.14]], "Te": [[10.52, 13.84, 2.62], [3.55, 13.41, 4.37], [0.49, 2.15, 12.12], [14.56, 2.97, 3.68], [2.42, 6.0, 11.43], [11.4, 11.36, 5.93], [11.04, 7.05, 1.11], [4.33, 10.83, 14.04], [6.99, 2.29, 9.54], [13.79, 4.35, 6.89], [5.28, 13.92, 0.65], [12.2, 6.76, 6.4]]}}, "density": {"method": "The volume that VASP's r²SCAN+rVV10 gave after the learned potential's quench.", "known_error": "It was about 4% under the measured density in 32 chalcogenide glasses and films.", "g_per_cm3": 4.36}, "thermal_conductivity": {"method": "Calculated by the harmonic theory of Allen and Feldman, in r²SCAN+rVV10 without spin, by our plane-wave PAW DFT code. That relaxed the cell's atoms again at its volume, to 0.003 eV/Å, and found its force constants by perturbation theory, at 300 eV and Γ. They were interpolated to 4×4×4 wavevectors, with the long-ranged forces of the Born charges. A mode's diffusivity sums its couplings to the others by the heat flux, and we gave that sum's delta function a Gaussian's standard deviation of 0.36 meV, which is four spacings of the lower half of the modes. The modes have Bose–Einstein statistics, and the structure is frozen at every temperature. Anharmonicity, the long free paths of sound waves, any electrons' heat and a film's interfaces are left out.", "known_error": "It usually reads low, and it failed its check on changes. For about 35 chalcogenide glasses and films at room temperature, it gave a median of about 0.75 of the measured value, and 0.6 to 1.15 for eight in ten. Most bulk selenides read about 0.7, as did Ge₂Sb₂Te₅, the best-measured film, while one laboratory's films and two Te-rich glasses mostly read high. It followed the changes among bulk Ge–Ga–Se glasses, but among like tellurides it did worse than assuming none. Other temperatures are unchecked, and many such glasses soften or crystallise below 600 K.", "at_300_k_w_per_m_k": 0.127, "along_x_y_and_z_at_300_k_w_per_m_k": [0.129, 0.134, 0.118], "by_temperature_w_per_m_k": {"100 K": 0.116, "150 K": 0.122, "200 K": 0.125, "250 K": 0.126, "300 K": 0.127, "400 K": 0.128, "500 K": 0.128, "600 K": 0.129}}, "dielectric_response": {"method": "Perturbation theory in r²SCAN+rVV10 by our DFT code, on one shifted k-point, with the ions' part from the harmonic modes at Γ. One soft mode can dominate that part in a cell.", "known_error": "These weren't checked against measurements, and defect levels in a quenched cell's gap can inflate them. In 99 chalcogenide cells the electronic constant was a median 6% above that of a method in VASP, and the static one 9%.", "electronic_dielectric_constant": 7.97, "static_dielectric_constant": 12.5, "mean_born_charges_e": {"Ge": 2.39, "Se": -0.7, "Te": 0.5}}, "run_times": ["r²SCAN+rVV10 relaxation, perturbation theory with a field and Allen–Feldman sums in our DFT code (100 atoms): 1,304 s on 16 vCPUs (AMD EPYC)."]}